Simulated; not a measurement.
{"formula": "KCdPuBr6", "space_group": "P-31c", "property": "magnetic ground state among collinear orders", "method": {"name": "r²SCAN+rVV10", "program": "dft", "known_error": "On compounds of Ce, Yb and the actinides in our tests, it told rightly whether a magnet has a net moment or is an antiferromagnet in 29 of 41, and gave moments to 30 of 43 that have no magnetic order."}, "notes": ["The moments are spins alone, and a site's is that within a sphere whose radius is about 0.4 of its atom's shortest bond.", "The values with spin–orbit coupling rest on a further run, with no atom moved and the spins started along c. All the others leave it out. A small change in an actinide's spin doesn't show that the coupling matters little.", "A partly filled 5f shell has several states in r²SCAN, and a calculation can end in one that is up to 0.1 eV per atom above the lowest, with another gap and another ranking of the magnetic orders.", "The moments on plutonium are the spins alone, without the orbital moment, which opposes the spin and is usually as large or larger. The real moments on plutonium, and their order, may be quite different, or they may vanish. With five 5f electrons plutonium's real moment is about 1 μB at most, and with six it is zero, so a larger spin here doesn't mean a larger real moment.", "r²SCAN puts the filled 5f levels of plutonium too high and the empty ones too low, so the real gap may be much wider than r²SCAN's, as it was by 1.5 to 2 eV in our tests of three dioxides.", "With spin–orbit coupling a gap in r²SCAN+rVV10 is usually too narrow, so it needn't be nearer the real one than the gap without."], "caution": "Some of these results are doubtful; see the notes after them.", "structure": {"cell": {"a": 7.291, "c": 13.714}, "sites": [["K", "2b", 0, 0, 0], ["Cd", "2c", "1/3", "2/3", 0.25], ["Pu", "2d", "2/3", "1/3", 0.25], ["Br", "12i", 0.0105, 0.3716, 0.1318]], "relaxed_in": "r²SCAN+rVV10", "starting_structure": "a calculated one from the Alexandria database"}, "values": {"magnetic_order": "ferromagnetic", "kind_of_order_is_decided_in_this_method": false, "net_moment_μB_per_formula_unit": 5.0, "magnetisation_T": 0.18, "site_moments_μB": {"Pu": 4.8}, "with_spin_orbit": {"sizes_of_spin_moments_μB": {"Pu": 4.64}, "net_spin_moment_μB_per_formula_unit": 4.86}, "without_it_on_the_same_k_points": {"sizes_of_spin_moments_μB": {"Pu": 4.8}, "net_spin_moment_μB_per_formula_unit": 5.0}, "list_of_orders_from_another_structure_or_filling": [{"order": "spins opposed in none of the Pu–Pu pairs at 7.28 Å and half at 8.03 Å", "energy_meV_per_magnetic_atom": -0.2}, {"order": "parallel spins", "energy_meV_per_magnetic_atom": 0}, {"order": "spins opposed in none of the Pu–Pu pairs at 7.28 Å and all at 8.03 Å", "energy_meV_per_magnetic_atom": 0.0}, {"order": "spins opposed in all of the Pu–Pu pairs at 7.28 Å and none at 8.03 Å", "energy_meV_per_magnetic_atom": 0.4}]}, "ground_state": {"method": "r²SCAN+rVV10", "program": "dft", "energy_above_hull_meV_per_atom": 49}, "notes_on_the_results": {"notes": ["By their coarse meshes of k-points, the list's energies can be several meV off.", "The runs in the list of orders had another structure, spin state or filling of the orbitals than the ground state, so their energies don't measure the coupling of its spins.", "The magnetic order is undecided, since the lowest states are too close to rank with confidence. One of them has opposed spins and no net moment, and the values are for another. The spins lie 7.3 Å or more apart and hardly couple, so they would be paramagnetic at all but the lowest temperatures.", "This is the lowest state found from 15 collinear starts. The list's distances and energies, per Pu, are from rougher runs with fewer k-points, on one structure close to the final one. With the two compared states relaxed and with the full k-points, the best other state lies within 0.1 meV per Pu of it. The list leaves out further states, from +0.4 up.", "Parallel spins gain 277 meV per Pu on leaving the crystal's symmetry, under which the electrons share a degenerate level's orbitals equally. That comes from filling some of those orbitals rather than others, together with the distortion, and mostly from the filling if the atoms hardly move.", "Spin–orbit coupling, which the search of orders leaves out, splits an f shell's levels by itself, so the real crystal may gain nothing by distorting.", "A distortion to a lower symmetry strains the crystal by up to 0.3% and shifts atoms by up to 0.02 Å, which is averaged out in the structure that is given."]}}